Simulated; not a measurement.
{"formula": "CaMnRuP2", "space_group": "I-4m2", "property": "relaxed structure and formation energy", "method": {"name": "r²SCAN", "program": "dft", "known_error": "On magnetic metals in our tests, it missed measured formation enthalpies by 0.08 eV per atom and volumes by 2% on average. Its competing phases and elements may have used any of our builds. Put on one zero, their energies agreed within 0.13 meV per atom in nine of ten, but about one magnetic run in fifty ended in another state."}, "notes": ["A learned potential took the relaxation's first steps, and DFT finished it. No distortion of lower symmetry was looked for, except any that an order of spins or orbitals brings, so the crystal may be unstable against one.", "The hull is built from a list of measured and predicted phases of these elements, in the same method. Most of those were relaxed by a learned potential and then loosely by DFT, which in a few left the potential's cell as it was.", "In our tests the cohesive energies of 22 transition metals missed by 0.4 eV per atom on average, and a compound carries its elements' errors in proportion.", "The states at the Fermi level are averaged over about 0.1 eV.", "Our list of phases has no other structure of this formula, so none was compared.", "r²SCAN can give a metal moments that are too large, or that the real one lacks, and can choose the wrong order."], "structure": {"cell": {"a": 3.949, "c": 10.069}, "sites": [["Ca", "2a", 0, 0, 0], ["Mn", "2c", 0, 0.5, 0.25], ["Ru", "2d", 0, 0.5, 0.75], ["P", "4e", 0, 0, 0.3782]], "relaxed_in": "r²SCAN", "before_relaxation": {"source": "a calculated one from the Open Quantum Materials Database", "space_group": "I-4m2", "cell": {"a": 3.996, "c": 9.796}, "sites": [["Ca", "2a", 0, 0, 0], ["Mn", "2c", 0, 0.5, 0.25], ["Ru", "2d", 0, 0.5, 0.75], ["P", "4e", 0, 0, 0.366]]}}, "values": {"formation_energy_eV_per_atom": -0.907, "energy_above_hull_meV_per_atom": 101, "cohesive_energy_eV_per_atom": 4.58, "band_gap_eV": 0.0, "states_at_fermi_level_per_eV_per_atom": 0.39, "unenhanced_sommerfeld_coefficient_mJ_per_K2_per_mol_of_atoms": 0.91, "density_g_per_cm3": 5.46, "volume_Å3_per_atom": 15.7, "magnetic_order": "antiferromagnetic", "kind_of_order_is_decided_in_this_method": true, "net_moment_μB_per_formula_unit": 0.0, "dimensions_of_bonding": 3, "is_polar": false, "nearest_neighbours_Å": {"Mn–P": 2.36, "Ru–P": 2.36, "Ca–P": 3.05}, "neighbours": {"Ca": "8 P at 3.05 Å", "Mn": "4 P at 2.36 Å and 4 Ru at 2.79 Å [MnP₄ tetrahedron, angles 107 to 114°]", "Ru": "4 P at 2.36 Å and 4 Mn at 2.79 Å [RuP₄ tetrahedron, angles 107 to 114°]", "P": "2 Mn at 2.36 Å, 2 Ru at 2.36 Å, 1 P at 2.45 Å and 4 Ca at 3.05 Å"}, "shortest_distances_of_other_pairs_Å": {"Ca–Mn": 3.2, "Ca–Ru": 3.2, "Ca–Ca": 3.95, "Mn–Mn": 3.95, "Ru–Ru": 3.95}, "lowest_mixture_of_other_formulas": [{"formula": "CaMn2P2", "space_group": "P-3m1", "share_of_atoms": 0.5, "formation_energy_eV_per_atom": -0.989, "structure_is_from": "the Materials Project"}, {"formula": "CaRu2P2", "space_group": "I4/mmm", "share_of_atoms": 0.5, "formation_energy_eV_per_atom": -1.028, "structure_is_from": "the Materials Project"}], "energy_above_that_mixture_meV_per_atom": 101}, "notes_on_the_results": {"notes": ["Through its 8 P, Ca shares faces with 4 Ca, edges with 4 Ca, 4 Mn and 4 Ru, and corners with 8 Mn and 8 Ru. Through its 4 P, Mn shares edges with 4 Ca and 4 Ru, and corners with 8 Ca and 4 Mn (Mn–P–Mn 114°). Through its 4 P, Ru shares edges with 4 Ca and 4 Mn, and corners with 8 Ca and 4 Ru (Ru–P–Ru 114°).", "The formation energy is relative to fcc Ca, antiferromagnetic δ-Mn (lower in r²SCAN than its usual form), hcp Ru and black P (measured enthalpies usually start from red P or else from white P, which lies higher)."]}, "run_times": {"relaxation_and_ground_state": ["The learned potential PET-OMat, first guess at the structure, which DFT may not use (5 atoms): 8 s on 4 vCPUs (Intel Xeon).", "r²SCAN single point, 8 runs: from 6 s (5 atoms, 400 k-points, light settings) to 22 s (5 atoms, 400 k-points, spin-polarised, light settings) on 4 vCPUs (Intel Xeon), summing to 2.1 min.", "r²SCAN single point, 3 runs (10 atoms, spin-polarised): from 7 s (288 k-points, light settings) to 26 s (675 k-points) on 16 vCPUs, summing to 47 s.", "r²SCAN relaxation, 2 runs (5 atoms, 512 k-points): 13 s (7 steps) and 42 s (spin-polarised, 10 steps) on 4 vCPUs (Intel Xeon).", "r²SCAN relaxation (10 atoms, 240 k-points, spin-polarised, 5 steps): 19 s on 16 vCPUs (Intel Xeon).", "r²SCAN single point with band energies (10 atoms, 675 k-points, bands at 432 k-points, spin-polarised): 51 s on 16 vCPUs (Intel Xeon).", "Together these used 44 vCPU-minutes."]}}